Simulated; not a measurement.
{"formula": "C9H18N2O3S", "space_group": "P2_1", "property": "refractive index and optical absorption", "method": {"name": "r²SCAN+rVV10 by independent particles, moved to HSE06's gap, without excitons, local fields, phonons or spin–orbit coupling", "program": "dft", "known_error": "In our tests on three crystals of molecules or rare-gas atoms the refractive index was 6 to 9% too high, partly because their relaxed cells are denser than the measured ones."}, "notes": ["The onsets rest on HSE06's gap, which is too narrow in such crystals, and leave out excitons, which lower a real edge and so take back much of that error, or reverse it. In our two tests, that gap lay 0.3 and 0.4 eV above the measured edge of absorption.", "Coordinates of k are in the reciprocal axes of the conventional cell.", "The remaining notes are on the crystal's structure and ground state.", "In a crystal of molecules, the gap in r²SCAN+rVV10 was typically 35 to 45% narrower than by G₀W₀ in our tests."], "structure": {"cell": {"a": 5.558, "b": 10.974, "c": 8.56, "beta": 94.21}, "sites": [["C", "2a", 0.026, 0, 0.3543], ["C", "2a", 0.0437, 0.4192, 0.3768], ["C", "2a", 0.0977, 0.2834, 0.1558], ["C", "2a", 0.1609, 0.3711, 0.0257], ["C", "2a", 0.1607, 0.4747, 0.5283], ["C", "2a", 0.3262, 0.6253, 0.1616], ["C", "2a", 0.3716, 0.4013, 0.6025], ["C", "2a", 0.4238, 0.4159, 0.0456], ["C", "2a", 0.4554, 0.5544, 0.0401], ["H", "2a", 0.0353, 0.4479, 0.0247], ["H", "2a", 0.0602, 0.5458, 0.7481], ["H", "2a", 0.0958, 0.7639, 0.8527], ["H", "2a", 0.0984, 0.9131, 0.3173], ["H", "2a", 0.1247, 0.3247, 0.9133], ["H", "2a", 0.1726, 0.0567, 0.4043], ["H", "2a", 0.1345, 0.6022, 0.1557], ["H", "2a", 0.1954, 0.1978, 0.1464], ["H", "2a", 0.3162, 0.2951, 0.3675], ["H", "2a", 0.3087, 0.31, 0.6298], ["H", "2a", 0.337, 0.7229, 0.1365], ["H", "2a", 0.3515, 0.0756, 0.9456], ["H", "2a", 0.3901, 0.5897, 0.9248], ["H", "2a", 0.4031, 0.0602, 0.6631], ["H", "2a", 0.4411, 0.4455, 0.7103], ["H", "2a", 0.5103, 0.3832, 0.1564], ["H", "2a", 0.4722, 0.8766, 0.0455], ["H", "2a", 0.5205, 0.3932, 0.5267], ["O", "2a", 0.0788, 0.7014, 0.4206], ["O", "2a", 0.1497, 0.9587, 0.6837], ["O", "2a", 0.4404, 0.6612, 0.6024], ["N", "2a", 0.1674, 0.3315, 0.3105], ["N", "2a", 0.432, 0.6024, 0.3211], ["S", "2a", 0.2787, 0.6237, 0.4705]], "relaxed_in": "r²SCAN+rVV10", "starting_structure": "a measured one from the Crystallography Open Database"}, "values": {"refractive_index_at_long_wavelengths": 1.64, "electronic_permittivity": 2.68, "refractive_index_at_589_nm": 1.65, "refractive_index_at_589_nm_by_polarisation": {"along b": 1.64, "at 29° from c": 1.65, "at 33° from a": 1.67}, "birefringence_at_long_wavelengths": 0.024, "birefringence_at_589_nm": 0.023, "abbe_number": 60, "onset_of_direct_absorption_at_1_per_μm_eV": 6.31, "onset_above_band_gap_eV": 0.05, "onset_of_direct_absorption_at_10_per_μm_eV": 6.37, "direct_absorption_at_589_nm_per_μm": 0, "efficiency_of_an_ideal_solar_cell_0.5_μm_thick_by_direct_absorption_percent": 0.0}, "ground_state": {"method": "r²SCAN+rVV10", "program": "dft", "energy_above_hull_meV_per_atom": 142, "magnetic_order": "none"}, "notes_on_the_results": {"notes": ["Every transition is moved up by 1.12 eV, which makes the least direct gap 6.30 eV, as in HSE06. The band gap in HSE06 is 6.26 eV, and without phonons nothing is absorbed between the two.", "The transition across r²SCAN+rVV10's least direct gap, at the zone-boundary point k = (0, 0, 0.5), is weak: its Kane energy 2|p|²/m is 0.10 eV, as a mean over polarisations. The first transition at that point whose mean Kane energy is 1 eV or more lies 2.04 eV higher. But absorption is strong just above that gap, so the transition across the least direct gap doesn't describe the edge.", "Some polarisation reaches 1 per μm at 6.30 eV, and at 6.41 eV all of them do, a spread of 0.11 eV. The first polarisation lies along b and the last at 26° from c, 90° apart.", "Up to 13 eV, the mean ε₂, smoothed by 0.1 eV, has peaks of 1.1 at 6.4 eV, 1.1 at 6.8 eV, 1.3 at 7.7 eV and 1.0 at 8.4 eV.", "The remaining notes are on the crystal's structure and ground state.", "Its volume ends 6% smaller than in the measured structure from which it began. The calculation leaves out thermal and zero-point expansion."]}, "run_times": {"this_property": ["HSE06 single point with band energies (66 atoms, 12 k-points, bands at 7 k-points): 53 s on 16 vCPUs (Intel Xeon).", "r²SCAN+rVV10 single point with independent-particle optics (66 atoms, 36 k-points, 18-point k-mesh for the optics, 228 bands, k·p interpolation between the k-points): 89 s on 16 vCPUs (Intel Xeon).", "r²SCAN+rVV10 single point with independent-particle optics (66 atoms, 36 k-points, 1 k-point for the optics, 99 empty bands): 57 s on 16 vCPUs (Intel Xeon).", "Together these used 53 vCPU-minutes."]}}